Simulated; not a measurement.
{"formula": "MnGeO3", "space_group": "R-3", "property": "altermagnetism and spin splitting", "method": {"name": "r²SCAN+U (U = 1.7 eV on Mn)", "program": "dft", "known_error": "Its classing of a given order agreed with a second analysis for all 137 antiferromagnets in our tests, so it is as sure as the calculated order and structure."}, "notes": ["The remaining notes are on the crystal's structure and ground state.", "The measured crystal that matches it was made under high pressure, and may be only metastable at normal pressure.", "In our tests on oxides of divalent Mn or Ni, the gap in r²SCAN with a U was mostly too narrow, by up to 1.8 eV.", "r²SCAN+U can choose the wrong magnetic order, or give one to a crystal that really has none."], "values": {"is_altermagnet": false, "largest_spin_moment_within_a_sphere_μB": 4.16}, "measured": ["Measured: ordered moment 4.6 μB (for Mn, 4.2 K, time-of-flight neutron powder diffraction)."], "structure": {"cell": {"a": 5.021, "c": 14.395}, "sites": [["Mn", "6c", 0, 0, 0.1363], ["Ge", "6c", 0, 0, 0.3427], ["O", "18f", 0.0128, 0.3824, 0.9261]], "relaxed_in": "r²SCAN+U (U = 1.7 eV on Mn)", "starting_structure": "a measured one from the Crystallography Open Database"}, "ground_state": {"method": "r²SCAN+U", "program": "dft", "energy_above_hull_meV_per_atom": 0, "magnetic_order": "antiferromagnetic"}, "notes_on_the_results": {"notes": ["In the calculated order, spins are opposed in all of the Mn–Mn pairs at 3.03 Å and in all at 3.92 Å. The real crystal's pattern can be another.", "It isn't an altermagnet, since an inversion takes one spin's atoms to the other's, which makes the two spins' bands the same at every k-point. None of the orders that were searched is one."]}}